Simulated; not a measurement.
{"formula": "La8Zn2Al", "space_group": "C2/m", "property": "relaxed structure and formation energy", "method": {"name": "r²SCAN", "program": "dft", "known_error": "On alloys and other crystals with few anions or none in our tests, it missed measured formation enthalpies by 0.05 eV per atom and volumes by 1.5% on average. Its competing phases and elements may have used any of our builds. Put on one zero, their energies agreed within 0.13 meV per atom in nine of ten, but about one magnetic run in fifty ended in another state."}, "notes": ["DFT took every step of the relaxation. No distortion of lower symmetry was looked for, except any that an order of spins or orbitals brings, so the crystal may be unstable against one.", "The hull is built from a list of measured and predicted phases of these elements, in the same method. Most of those were relaxed by a learned potential and then loosely by DFT, which in a few left the potential's cell as it was.", "The states at the Fermi level are averaged over about 0.1 eV.", "A label such as La1 counts that element's sites, in the structure's order.", "The formation energy is relative to double hcp La, hcp Zn and fcc Al.", "Our list of phases has no other structure of this formula, so none was compared."], "caution": "Some of these results are doubtful; see the notes after them.", "structure": {"cell": {"a": 16.857, "b": 5.423, "c": 8.895, "beta": 121.22}, "sites": [["La", "4i", 0.1, 0, 0.4427], ["La", "4i", 0.1818, 0, 0.9685], ["La", "4i", 0.3598, 0, 0.7995], ["La", "4i", 0.4269, 0, 0.279], ["Zn", "4i", 0.2754, 0, 0.3864], ["Al", "2a", 0, 0, 0]], "relaxed_in": "r²SCAN", "before_relaxation": {"source": "a calculated one from the Alexandria database", "space_group": "C2/m", "cell": {"a": 16.75, "b": 5.47, "c": 8.832, "beta": 121.02}, "sites": [["La", "4i", 0.0985, 0, 0.4447], ["La", "4i", 0.1816, 0, 0.9651], ["La", "4i", 0.3618, 0, 0.8011], ["La", "4i", 0.427, 0, 0.2761], ["Zn", "4i", 0.2736, 0, 0.3846], ["Al", "2a", 0, 0, 0]]}}, "values": {"formation_energy_eV_per_atom": -0.182, "energy_above_hull_meV_per_atom": 44, "cohesive_energy_eV_per_atom": 3.63, "band_gap_eV": 0.0, "states_at_fermi_level_per_eV_per_atom": 0.96, "unenhanced_sommerfeld_coefficient_mJ_per_K2_per_mol_of_atoms": 2.27, "density_g_per_cm3": 6.06, "volume_Å3_per_atom": 31.61, "magnetic_order": "none", "dimensions_of_bonding": 3, "is_polar": false, "nearest_neighbours_Å": {"La–Zn": 3.16, "La–Al": 3.22}, "neighbours": {"La1": "3 Zn (1 at 3.24 and 2 at 3.28 Å), 1 Al at 3.39 Å and 10 La at 3.69 to 4.23 Å", "La2": "1 Zn at 3.20 Å, 1 Al at 3.22 Å and 10 La at 3.37 to 4.23 Å", "La3": "3 Zn (1 at 3.18 and 2 at 3.37 Å), 2 Al at 3.43 Å and 8 La at 3.69 to 4.00 Å", "La4": "1 Zn at 3.16 Å and 10 La at 3.37 to 4.00 Å", "Zn": "8 La at 3.16 to 3.37 Å", "Al": "8 La (2 at 3.22, 2 at 3.39 and 4 at 3.43 Å) [cube]"}, "shortest_distances_of_other_pairs_Å": {"Zn–Zn": 3.74}, "lowest_mixture_of_other_formulas": [{"formula": "La2Zn", "space_group": "I4/mmm", "share_of_atoms": 0.545, "formation_energy_eV_per_atom": -0.242, "structure_is_by_analogy": true}, {"formula": "La3Al", "space_group": "P6_3/mmc", "share_of_atoms": 0.364, "formation_energy_eV_per_atom": -0.259, "structure_is_from": "the Materials Project"}, {"formula": "La", "share_of_atoms": 0.091}], "energy_above_that_mixture_meV_per_atom": 44}, "notes_on_the_results": {"notes": ["Started from a learned potential's guess instead, DFT relaxes the crystal into another form, which isn't clearly lower.", "No lower state came from starting with parallel or opposed spins."]}, "run_times": {"relaxation_and_ground_state": ["The learned potential PET-MAD, first guess at the structure, which DFT may not use (11 atoms): 15 s on 4 vCPUs (AMD EPYC).", "r²SCAN single point, 5 runs (11 atoms): from 18 s (120 k-points, light settings) to 64 s (36 k-points, spin-polarised) on 4 vCPUs, summing to 3.1 min.", "r²SCAN single point, 36 runs: from 11 s to 33 s (both of those: 11 atoms, 120 k-points, spin-polarised, light settings) on 16 vCPUs, summing to 12 min.", "r²SCAN relaxation, 3 runs (11 atoms): from 8 s (45 k-points, 4 steps) to 26 s (135 k-points, 9 steps) on 16 vCPUs (AMD EPYC), summing to 53 s.", "r²SCAN single point with band energies (11 atoms, 120 k-points, bands at 204 k-points): 24 s on 16 vCPUs (AMD EPYC).", "Together these used 3.7 vCPU-hours."]}}